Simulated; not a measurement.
{"series": "Defects on O's site in BeO, at a charge of −1, as scatterers of heat", "what_changes": "the guest", "about": "These values are gathered from the members' own records, and the series may have further members that aren't given here. A pair of members is compared in the methods that have both. The methods disagree on it if two put it in opposite orders, each by more than any stated margin, and it's otherwise too close to tell if one is within that margin. Signs are counted likewise. A percentage is null where the mean size is within the margin. Agreement between methods doesn't show that they're right.", "quantities": [{"quantity": "the thermal resistivity that 1e20 defects per cm³ add at 300 K, in m K/kW", "methods_and_checks": ["Each value is from VASP's force constants in that method, our T-matrix for one defect, and phono3py's Boltzmann equation, with our own sum over the three lowest branches. HSE06 and PBEsol take part of their force constants from r²SCAN, so the three aren't independent. Scattering by free carriers is left out, and for dopants that give them the measured added resistivity is typically four times r²SCAN's. For other impurities r²SCAN's is typically off by a factor of 1.6, either way. Both missed our pass mark of 1.5. Defects nearly always lower the conductivity, so the tally of signs says little here."], "members": [{"member": "H", "note": "In r²SCAN the guest has moved 1.7 Å off the site of the O that it replaces, so it isn't a plain substitution, and is more like an interstitial beside a vacancy.", "r²SCAN": 3.91, "HSE06": 3.53, "PBEsol": 3.34}, {"member": "N", "r²SCAN": 0.545, "HSE06": 0.474, "PBEsol": 0.441}, {"member": "P", "r²SCAN": 3.02, "HSE06": 2.94, "PBEsol": 2.99}, {"member": "As", "r²SCAN": 4.94, "HSE06": 4.72, "PBEsol": 4.62}], "agreement": {"all methods": {"on_each_member's_sign": {"agree": 4, "disagree": 0}, "on_each_pair's_order": {"agree": 6, "disagree": 0}}, "HSE06 against r²SCAN": {"on_each_member's_sign": {"agree": 4, "disagree": 0}, "on_each_pair's_order": {"agree": 6, "disagree": 0}, "mean_difference": -0.188, "mean_absolute_difference_as_percent_of_the_mean_size": 6.0, "mean_absolute_difference_in_changes_between_members_as_percent_of_their_mean_size": 7.6}, "PBEsol against r²SCAN": {"on_each_member's_sign": {"agree": 4, "disagree": 0}, "on_each_pair's_order": {"agree": 6, "disagree": 0}, "mean_difference": -0.256, "mean_absolute_difference_as_percent_of_the_mean_size": 8.2, "mean_absolute_difference_in_changes_between_members_as_percent_of_their_mean_size": 13.0}}}, {"quantity": "the fall in the conductivity, as a mean over directions, at 300 K with 1e20 defects per cm³, in per cent", "methods_and_checks": ["Each value is from VASP's force constants in that method, our T-matrix for one defect, and phono3py's Boltzmann equation, with our own sum over the three lowest branches. HSE06 and PBEsol take part of their force constants from r²SCAN, so the three aren't independent. Scattering by free carriers is left out, and for dopants that give them the measured added resistivity is typically four times r²SCAN's. For other impurities r²SCAN's is typically off by a factor of 1.6, either way. Both missed our pass mark of 1.5. Defects nearly always lower the conductivity, so the tally of signs says little here."], "members": [{"member": "H", "note": "In r²SCAN the guest has moved 1.7 Å off the site of the O that it replaces, so it isn't a plain substitution, and is more like an interstitial beside a vacancy.", "r²SCAN": 57.6, "HSE06": 57.1, "PBEsol": 55.1}, {"member": "N", "r²SCAN": 15.9, "HSE06": 15.2, "PBEsol": 13.9}, {"member": "P", "r²SCAN": 51.3, "HSE06": 52.6, "PBEsol": 52.3}, {"member": "As", "r²SCAN": 63.2, "HSE06": 64.0, "PBEsol": 62.9}], "agreement": {"margin": 1.0, "all methods": {"on_each_member's_sign": {"agree": 4, "disagree": 0}, "on_each_pair's_order": {"agree": 6, "disagree": 0}}, "HSE06 against r²SCAN": {"on_each_member's_sign": {"agree": 4, "disagree": 0}, "on_each_pair's_order": {"agree": 6, "disagree": 0}, "mean_difference": 0.225, "mean_absolute_difference_as_percent_of_the_mean_size": 1.8, "mean_absolute_difference_in_changes_between_members_as_percent_of_their_mean_size": 4.9}, "PBEsol against r²SCAN": {"on_each_member's_sign": {"agree": 4, "disagree": 0}, "on_each_pair's_order": {"agree": 6, "disagree": 0}, "mean_difference": -0.95, "mean_absolute_difference_as_percent_of_the_mean_size": 3.1, "mean_absolute_difference_in_changes_between_members_as_percent_of_their_mean_size": 8.2}}}, {"quantity": "the guest's mean stiffness against being moved alone, as a change in per cent from that of the atom that it replaces", "methods_and_checks": ["Each value is from VASP's force constants in that method, our T-matrix for one defect, and phono3py's Boltzmann equation, with our own sum over the three lowest branches. HSE06 and PBEsol take part of their force constants from r²SCAN, so the three aren't independent. Scattering by free carriers is left out, and for dopants that give them the measured added resistivity is typically four times r²SCAN's. For other impurities r²SCAN's is typically off by a factor of 1.6, either way. Both missed our pass mark of 1.5."], "members": [{"member": "H", "note": "In r²SCAN the guest has moved 1.7 Å off the site of the O that it replaces, so it isn't a plain substitution, and is more like an interstitial beside a vacancy.", "r²SCAN": -38.0, "HSE06": -40.0, "PBEsol": -40.0}, {"member": "N", "r²SCAN": 47.0, "HSE06": 43.0, "PBEsol": 43.0}, {"member": "P", "r²SCAN": 44.0, "HSE06": 40.0, "PBEsol": 38.0}, {"member": "As", "r²SCAN": 44.0, "HSE06": 39.0, "PBEsol": 37.0}], "agreement": {"margin": 2.0, "all methods": {"on_each_member's_sign": {"agree": 4, "disagree": 0}, "on_each_pair's_order": {"agree": 5, "disagree": 0, "too_close_to_tell": 1}}, "HSE06 against r²SCAN": {"on_each_member's_sign": {"agree": 4, "disagree": 0}, "on_each_pair's_order": {"agree": 5, "disagree": 0, "too_close_to_tell": 1}, "mean_difference": -3.75, "mean_absolute_difference_as_percent_of_the_mean_size": 8.7, "mean_absolute_difference_in_changes_between_members_as_percent_of_their_mean_size": 3.5}, "PBEsol against r²SCAN": {"on_each_member's_sign": {"agree": 4, "disagree": 0}, "on_each_pair's_order": {"agree": 5, "disagree": 0, "too_close_to_tell": 1}, "mean_difference": -4.75, "mean_absolute_difference_as_percent_of_the_mean_size": 11.0, "mean_absolute_difference_in_changes_between_members_as_percent_of_their_mean_size": 6.7}}}]}